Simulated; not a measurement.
{"formula": "CsDyZnTe3", "space_group": "Cmcm", "property": "an insulator's quasiparticle gap, as photoemission measures it", "method": {"name": "G₀W₀, starting from the crystal as relaxed in r²SCAN+rVV10", "program": "dft", "settings": {"start": "r²SCAN"}, "as_run": ["G₀W₀ from r²SCAN, by the DFT code, on the structure that r²SCAN+rVV10 relaxed in the DFT code, with the screening's full dependence on frequency and without spin–orbit coupling or phonons."], "by_quantity": ["band gap, least direct gap: G₀W₀ from r²SCAN"], "in_general": "One step of many-body perturbation theory corrects a starting functional's band edges for screened exchange and correlation. Excitons, phonons and spin–orbit coupling, which usually lower absorption edges, are left out. Started from r²SCAN it averaged 0.1 eV above 24 simple solids' measured gaps, and started from HSE06 0.3, scattering by 0.2. From r²SCAN, shallow filled d levels left gaps too narrow, by 1.4 eV in CuCl and 0.5 in ZnO, probably partly because our basis is incomplete. The DFT code calculates the quasiparticle levels. Our own scripts extrapolate them in plane waves and k-points, interpolate the corrections onto the crystal's denser bands, and for heavy atoms may estimate spin–orbit coupling from its effect in r²SCAN.", "caveats": ["Our PAW files hold the 4f electrons of Dy in the core, as those of a trivalent ion, so its 4f moments and levels are left out unless a method treats that shell by name."]}, "notes": ["G₀W₀ from r²SCAN, by the DFT code, on the structure that r²SCAN+rVV10 relaxed in the DFT code, with the screening's full dependence on frequency and without spin–orbit coupling or phonons.", "The 4f electrons of Dy are held in the core, so this is the gap between the other bands, and any 4f level inside it is missed. There is no harder PAW file with that core, so every run has the usual one for Dy. Spin–orbit coupling on Te can narrow the gap by tenths of an eV or more where its p or d states form a band edge, above all a degenerate one, and any change that the coupling has been found to make in this crystal's gap by another method is a guide to how much."], "structure": {"cell": {"a": 4.376, "b": 16.74, "c": 11.604}, "sites": [["Cs", "4c", 0, 0.2556, 0.25], ["Dy", "4a", 0, 0, 0], ["Zn", "4c", 0, 0.5402, 0.25], ["Te", "4c", 0, 0.9419, 0.25], ["Te", "8f", 0, 0.377, 0.557]], "relaxed_in": "r²SCAN+rVV10", "starting_structure": "a measured one from the Crystallography Open Database"}, "values": {"band_gap_by_G₀W₀_from_r²SCAN_in_eV": 2.71, "least_direct_gap_by_G₀W₀_from_r²SCAN_in_eV": 2.71, "excess_of_the_least_direct_gap_over_the_band_gap_by_G₀W₀_from_r²SCAN_in_eV": 0}, "notes_on_the_results": {"notes": ["Band gap by G₀W₀: 2.71 eV, direct, at Γ. Other k-points, in another valley or along a flat band, lie so near an edge in energy that whether the gap is direct is too close to tell. Taken at face value, the conduction band is about as high at the zone-boundary point k = (0, 1, 0) as at Γ. Here k is in the reciprocal axes of the conventional cell.", "In r²SCAN without rVV10, G₀W₀'s two edge states lie 1.73 eV apart. With bare exact exchange in place of r²SCAN's exchange and correlation they would lie 7.4 eV apart, so screening takes back 4.7 eV. The quasiparticles' weights Z are 0.78 at the top and 0.79 at the bottom.", "Convergence: 24 k-points, with the screening and the empty bands cut off at 100 eV, give an unconverged 2.55 eV. Extrapolating the mesh, from 10 and 24 points, changes that by +0.01 eV. Extrapolating the basis, by runs with harder PAW files and cutoffs of up to 260 eV on a coarser mesh, and by a remainder that is fitted to higher cutoffs in small cells, changes it by +0.15 eV. The numerical error is about ±0.06 eV, mostly from the basis."], "on_the_method": {"caveats": ["The numerical error is about ±0.06 eV, mostly from the basis."], "uncertainty_of_the_calculation": {"band gap": "0.06 eV"}}}, "run_times": {"this_calculation": ["G₀W₀@r²SCAN quasiparticle energies with their ground state, 3 runs (12 atoms): from 46 s (4 k-points, 1,045 bands, 100 eV screening cutoff) to 2.1 min (4 k-points, 1,126 bands, 105 eV screening cutoff) on 4 vCPUs (Intel Xeon), summing to 4.6 min.", "G₀W₀@r²SCAN quasiparticle energies with their ground state, 2 runs (12 atoms): 99 s (24 k-points, 1,045 bands, 100 eV screening cutoff) and 2.2 min (4 k-points, 2,133 bands, 165 eV screening cutoff) on 16 vCPUs.", "G₀W₀@r²SCAN quasiparticle energies with their ground state (12 atoms, 4 k-points, 4,134 bands, 260 eV screening cutoff): 3.4 min on 60 vCPUs (AMD EPYC).", "r²SCAN+rVV10 single point with band energies (12 atoms, 24 k-points, bands at 10 k-points): 19 s on 4 vCPUs (Intel Xeon).", "Together these used 4.8 vCPU-hours."]}}